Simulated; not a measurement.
{"formula": "InGaS2", "space_group": "I4/mcm", "property": "spin–orbit splittings at the band edges", "method": {"name": "r²SCAN with spin–orbit coupling", "program": "dft", "known_error": "In our tests on 11 semiconductors with no atom heavier than tellurium, r²SCAN's split-off energies were typically 5% under the measured ones (in Carrier and Wei, arXiv:cond-mat/0403409), while its gaps are usually too narrow, and its spin splittings have had only one test against measurement (Sakano et al., arXiv:1205.3005)."}, "notes": ["The bands, and so the gap, were made self-consistent with spin–orbit coupling, with no atom moved.", "The crystal has an inversion, which with time reversal keeps every level twofold, so no band's spins are split.", "Coordinates of k are in the reciprocal axes of the conventional cell."], "caution": "The crystal's structure or ground state is in some doubt; see the notes after the results.", "structure": {"cell": {"a": 7.855, "c": 6.088}, "sites": [["In", "4a", 0, 0, 0.25], ["Ga", "4b", 0, 0.5, 0.25], ["S", "8h", 0.1553, 0.6553, 0]], "relaxed_in": "r²SCAN", "starting_structure": "a calculated one from the Alexandria database"}, "values": {"r²SCAN_gap_without_the_coupling_eV": 0.2, "r²SCAN_gap_with_the_coupling_eV": 0.18, "valence_top_at": "near k = (0, 0, 0.56)", "conduction_bottom_at": "zone-boundary point k = (1, 0, 0)", "valence_spin_splitting_meV": 0, "valence_spin_splitting_coefficient_α_eV_Å": 0, "conduction_spin_splitting_meV": 0, "conduction_spin_splitting_coefficient_α_eV_Å": 0}, "ground_state": {"method": "r²SCAN", "program": "dft", "energy_above_hull_meV_per_atom": 95, "magnetic_order": "none"}, "notes_on_the_results": {"notes": ["Without the coupling, neither edge is a threefold level that lies clear of the other bands, so no split-off energy is given.", "The remaining notes are on the crystal's structure and ground state.", "Another structure of this formula, one from Alexandria in space group I4/mcm too but with its atoms arranged differently, lies 76 meV per atom below the crystal.", "In r²SCAN, a gap as narrow as this crystal's is often half the real one, or less."]}, "run_times": {"this_property": ["r²SCAN+SOC single point with band energies (8 atoms, 96 k-points, with a search for the band edges over many further k-points): 7 s on 16 vCPUs (AMD EPYC)."]}}